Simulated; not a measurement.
{"formula": "YMg5Pd6", "space_group": "P2/m", "property": "relaxed structure and formation energy", "method": {"name": "r²SCAN", "program": "dft", "known_error": "On alloys and other crystals with few anions or none in our tests, it missed measured formation enthalpies by 0.05 eV per atom and volumes by 1.5% on average. Its competing phases and elements may have used any of our builds. Put on one zero, their energies agreed within 0.13 meV per atom in nine of ten, but about one magnetic run in fifty ended in another state."}, "notes": ["A learned potential took the relaxation's first steps, and DFT finished it. No distortion of lower symmetry was looked for, except any that an order of spins or orbitals brings, so the crystal may be unstable against one.", "The hull is built from a list of measured and predicted phases of these elements, in the same method. Most of those were relaxed by a learned potential and then loosely by DFT, which in a few left the potential's cell as it was.", "In our tests the cohesive energies of 22 transition metals missed by 0.4 eV per atom on average, and a compound carries its elements' errors in proportion.", "The states at the Fermi level are averaged over about 0.1 eV.", "A label such as Mg1 counts that element's sites, in the structure's order.", "The formation energy is relative to hcp Y (ferromagnetic in r²SCAN, unlike the real metal; the moments lower that metal by about 40 meV per Y atom), hcp Mg and fcc Pd (ferromagnetic in r²SCAN, unlike the real metal; the moments lower that metal by about 10 meV per Pd atom)."], "values": {"formation_energy_eV_per_atom": -0.727, "energy_above_hull_meV_per_atom": 24, "cohesive_energy_eV_per_atom": 3.83, "band_gap_eV": 0.0, "states_at_fermi_level_per_eV_per_atom": 0.41, "unenhanced_sommerfeld_coefficient_mJ_per_K2_per_mol_of_atoms": 0.96, "density_g_per_cm3": 7.0, "volume_Å3_per_atom": 16.79, "magnetic_order": "none", "dimensions_of_bonding": 3, "is_polar": false, "nearest_neighbours_Å": {"Mg–Pd": 2.73, "Y–Pd": 2.84}, "neighbours": {"Y": "8 Pd (4 at 2.84 and 4 at 2.86 Å) and 6 Mg (2 at 3.25, 2 at 3.27 and 2 at 3.28 Å)", "Mg1": "8 Pd (4 at 2.74 and 4 at 2.79 Å), 4 Mg (2 at 3.20 and 2 at 3.21 Å) and 2 Y at 3.25 Å", "Mg2": "8 Pd (2 at 2.74, 4 at 2.83 and 2 at 2.91 Å), 4 Mg (1 at 3.09, 1 at 3.12 and 2 at 3.25 Å) and 2 Y at 3.27 and 3.28 Å", "Mg3": "8 Pd (2 at 2.73, 2 at 2.74 and 4 at 2.76 Å) and 6 Mg at 3.20 to 3.25 Å", "Pd1": "6 Mg (2 at 2.73, 2 at 2.74 and 2 at 2.91 Å), 2 Y at 2.84 Å and 5 Pd (1 at 3.07, 2 at 3.24 and 2 at 3.25 Å)", "Pd2": "7 Mg at 2.74 to 2.83 Å, 1 Y at 2.86 Å and 5 Pd at 3.12 to 3.25 Å"}, "lowest_mixture_of_other_formulas": [{"formula": "MgPd", "space_group": "Pm-3m", "share_of_atoms": 0.833, "formation_energy_eV_per_atom": -0.717, "structure_is_from": "the Materials Project"}, {"formula": "YPd", "space_group": "Cmcm", "share_of_atoms": 0.167, "formation_energy_eV_per_atom": -0.921, "structure_is_from": "the Materials Project"}], "energy_above_that_mixture_meV_per_atom": 24}, "structure": {"cell": {"a": 4.547, "b": 6.491, "c": 7.185, "beta": 108.17}, "sites": [["Y", "1a", 0, 0, 0], ["Mg", "1b", 0, 0.5, 0], ["Mg", "2m", 0.3279, 0, 0.6549], ["Mg", "2n", 0.3348, 0.5, 0.6692], ["Pd", "2j", 0.5, 0.2633, 0], ["Pd", "4o", 0.1693, 0.2597, 0.3391]], "relaxed_in": "r²SCAN", "before_relaxation": {"source": "a calculated one from the Alexandria database", "space_group": "P2/m", "cell": {"a": 4.585, "b": 6.571, "c": 7.125, "beta": 106}, "sites": [["Y", "1a", 0, 0, 0], ["Mg", "1b", 0, 0.5, 0], ["Mg", "2m", 0.3316, 0, 0.6569], ["Mg", "2n", 0.3358, 0.5, 0.6701], ["Pd", "2j", 0.5, 0.2629, 0], ["Pd", "4o", 0.169, 0.2592, 0.3402]]}}, "notes_on_the_results": {"notes": ["The crystal's structure is within 0.1 Å of space group Cmmm.", "No lower state came from starting with parallel spins."]}, "run_times": {"relaxation_and_ground_state": ["The learned potential PET-MAD, first guess at the structure, which DFT may not use (12 atoms): 12 s on 4 vCPUs (Intel Xeon).", "r²SCAN single point, 2 runs (12 atoms): 14 s (162 k-points, light settings) and 20 s (48 k-points, spin-polarised) on 4 vCPUs (AMD EPYC).", "r²SCAN single point, 2 runs (12 atoms, 162 k-points, spin-polarised, light settings): 10 s each on 16 vCPUs (AMD EPYC).", "r²SCAN relaxation, 3 runs (12 atoms): from 13 s (200 k-points, 6 steps) to 19 s (440 k-points, 4 steps) on 16 vCPUs (AMD EPYC), summing to 49 s.", "r²SCAN single point with band energies (12 atoms, 216 k-points, bands at 320 k-points): 18 s on 16 vCPUs (AMD EPYC).", "Together these used 26 vCPU-minutes."]}}